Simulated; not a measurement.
{"formula": "Ti3VPd", "space_group": "Ima2", "property": "magnetic ordering temperature, exchange couplings and magnons", "method": {"name": "r²SCAN linear response, with a classical Monte Carlo", "program": "The DFT code and UppASD 6.0.2"}, "notes": ["The spins are turned slightly, with all the electrons free to relax, and the energy is mapped on E = −Σ J e·e over pairs of unit vectors, so a positive J favours parallel spins.", "The response is on a k-mesh of 576 points, with 112 empty bands and a smearing of 0.1 eV.", "The model leaves out anisotropy, which can hold a collinear order against a small gain.", "The Curie–Weiss temperature is much rougher than an ordering temperature, and can have the wrong sign where couplings compete.", "A coupling's neighbours are the number of such pairs that an atom of its first site has, on average.", "An element's sites are numbered as they come in the structure.", "The remaining notes are on the crystal's structure and ground state.", "r²SCAN can give a metal moments that are too large, or that the real one lacks, and can choose the wrong order."], "caution": "Some of these results are doubtful; see the notes after them.", "structure": {"cell": {"a": 4.705, "b": 12.959, "c": 5.288}, "sites": [["Ti", "4b", 0.25, 0.0652, 0], ["Ti", "4b", 0.25, 0.1989, 0.4905], ["Ti", "4b", 0.25, 0.6648, 0.6913], ["V", "4a", 0, 0, 0.4692], ["Pd", "4b", 0.25, 0.6401, 0.2327]], "relaxed_in": "r²SCAN", "starting_structure": "a calculated one from the Alexandria database"}, "values": {"curie_temperature_K": null, "mean_field_temperature_K": null, "curie_weiss_temperature_K": 21, "model_keeps_the_order": false, "magnon_bandwidth_meV": null, "mean_spins_within_spheres_μB": {"V": 0.3}, "chief_couplings": [{"pair": "V–V", "distance_Å": 2.35, "neighbours": 2, "J_meV": -3.95}, {"pair": "V–V", "distance_Å": 4.7, "neighbours": 2, "J_meV": 0.64}, {"pair": "V–V", "distance_Å": 5.29, "neighbours": 2, "J_meV": 1.01}, {"pair": "V–V", "distance_Å": 5.79, "neighbours": 4, "J_meV": 0.35}, {"pair": "V–V", "distance_Å": 7.0, "neighbours": 4, "J_meV": 0.41}, {"pair": "V–V", "distance_Å": 7.06, "neighbours": 2, "J_meV": 0.46}, {"pair": "V–V", "distance_Å": 7.38, "neighbours": 4, "J_meV": 0.34}, {"pair": "V–V", "distance_Å": 7.38, "neighbours": 4, "J_meV": 0.23}]}, "ground_state": {"method": "r²SCAN", "program": "dft", "energy_above_hull_meV_per_atom": 75, "magnetic_order": "ferrimagnetic"}, "notes_on_the_results": {"notes": ["In this calculation it is a metal. The moments on Ti1 (0.65 μB) and Ti2 (0.42 μB) count as induced, and not as spins.", "All of one atom's couplings add up to: V +5.40 meV. The model fades them out between 7 and 14 Å, and each sum is of the faded ones, though the chief couplings are given whole. Couplings that aren't listed change these sums markedly.", "Cooled in UppASD, the model ends in a spiral with a period of about 5.2 Å, 1.9 meV per spin below this order. That gain is 40.9% of the cooled state's energy. In that state the V–V pairs at 2.35 Å that are parallel in this order have a mean cosine of −0.96, and the V–V pairs at 7.38 Å that are parallel in this order have a mean cosine of −0.96.", "In a classical Monte Carlo (UppASD) the cooled state orders at 9.7 K, against 35 K in mean field. Since that state isn't the collinear order that was calculated, neither of its temperatures is given as a value. Couplings from small turns may not hold so far from the calculated order, so they suggest only that turning some spins would lower it. Moments this small change their size as they turn, which the model leaves out, so the temperatures may be wrong by a factor of two or more."]}, "run_times": {"this_property": ["r²SCAN single point (10 atoms, 120 k-points, spin-polarised, light settings): 10 s on 4 vCPUs (AMD EPYC).", "r²SCAN single point with exchange couplings (10 atoms, 576 k-points, spin-polarised): 39 min on 16 vCPUs (Intel Xeon).", "UppASD, classical Heisenberg Monte Carlo temperature scan with the model's ground state (2 spins and 140 couplings per cell, supercells of some thousands of spins): 55 s on 16 vCPUs (Intel Xeon).", "Together these used 11 vCPU-hours."]}}